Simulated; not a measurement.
{"material": "amorphous B₀.₈Ca₀.₂O₁.₄ on 4H-SiC", "family": "amorphous insulators on GaN and silicon carbide", "design": {"channel": "4H-SiC", "host": "B", "guest": "Ca", "share": 0.2, "nitrogen": 0}, "what": "one cell of amorphous B₀.₈Ca₀.₂O₁.₄", "formula": "Ca11B44O77", "method": "Quenched from the melt with the learned potential PET-MAD, which also gave the vibrations, and relaxed with its cell in r²SCAN (our DFT code). The gap with vibrations is from one snapshot, so its difference from the gap at rest is noisy. A gap is at Γ. It passes over one filled level for every 20 anions, and up to as many empty ones that are spread over fewer than ten atoms. The optical permittivity is from r²SCAN in VASP.", "check_against_measurements": {"summary": "Barriers for holes were compared with 18 photoemission values from three groups, mostly of simple oxides on GaN. A change of insulator within one group's values was 0.63 eV off, against 1.03 eV for predicting no change, but among the metal oxides alone it was hardly better than predicting no change. Barriers for electrons failed the same check (1.6 eV off, no better than no change), and oxynitrides, the interface's own dipole and the other properties are unchecked.", "properties": {"barrier for holes": {"bar": "missed, with an error in a change of 0.63 eV, where 0.5 was allowed and predicting no change gives 1.03", "least_change_taken_as_resolved": "0.65 eV"}}, "failed": {"barrier for electrons": "an error in a change of 1.63 eV, against a bar of 0.50 and 1.60 for predicting no change"}}, "known_limit": "Against 12 measured cases on GaN and SiC, ten of this method's conduction edges were within about 0.8 eV, as often high as low. MgO's was about 3 eV too low, and that of an oxide of Al and Ti 1.5 eV too high. So a change in the barrier for electrons between insulators was no better than predicting none.", "caveats": ["By our own rule, a cell is partly crystallised if its cations' strongest Bragg peak is over half a perfect crystal's. Glassy ones have 0.15 to 0.4 of it, and some lie between.", "The hybrid's gaps of these glasses can miss those of real films by about 2 eV either way. Silica's is 9.9 eV against a measured 8.9 (Afanas'ev and Stesmans, 2000), and MgO's barriers on GaN are 2.3 eV for holes and 0.1 for electrons, against a measured 1.2 and 2.8 (Supardan and colleagues, 2019)."], "quench_ps": 14.4, "partly_crystallised": false, "density_g_cm3": 1.81, "optical_permittivity_zz": 2.103, "gap_ev": {"r2scan": 5.134, "hse06": 6.092, "dielectric_dependent_pbe0": 8.964, "dielectric_dependent_pbe0_with_vibrations": 8.669}, "cations": {"B": {"anions_around": 2.955, "median_bond_angstrom": 1.369}, "Ca": {"anions_around": 6.182, "median_bond_angstrom": 2.383}}, "largest_force_left_ev_angstrom": 0.76, "structure_from_learned_potential": {"lattice_angstrom": [[12.809, 0.0, 0.0], [0.0, 12.809, 0.0], [0.0, 0.0, 12.809]], "sites_fractional": [["O", 0.2627, 0.7433, 0.5213], ["O", 0.3434, 0.0183, 0.0877], ["O", 0.8936, 0.6534, 0.4432], ["B", 0.2467, 0.3264, 0.5398], ["B", 0.0205, 0.7555, 0.681], ["Ca", 0.7009, 0.2378, 0.476], ["O", 0.3603, 0.2784, 0.5623], ["O", 0.2812, 0.8795, 0.6416], ["B", 0.3214, 0.7417, 0.801], ["O", 0.503, 0.0607, 0.27], ["B", 0.1954, 0.0117, 0.2862], ["Ca", 0.4669, 0.1369, 0.5794], ["O", 0.8785, 0.278, 0.4253], ["B", 0.0645, 0.5744, 0.7512], ["Ca", 0.1519, 0.8737, 0.4814], ["O", 0.7671, 0.7682, 0.789], ["B", 0.01, 0.0097, 0.9858], ["Ca", 0.7106, 0.6546, 0.8996], ["O", 0.9652, 0.5341, 0.7456], ["B", 0.3035, 0.3093, 0.3583], ["B", 0.8657, 0.2538, 0.3222], ["B", 0.6095, 0.0573, 0.7839], ["O", 0.9534, 0.1873, 0.712], ["Ca", 0.4084, 0.5405, 0.8006], ["O", 0.0631, 0.4003, 0.1971], ["O", 0.0008, 0.8118, 0.4007], ["B", 0.5252, 0.6511, 0.1032], ["O", 0.6777, 0.6365, 0.5987], ["O", 0.567, 0.6075, 0.0106], ["O", 0.5702, 0.2741, 0.5934], ["O", 0.3512, 0.3864, 0.3002], ["O", 0.7975, 0.7032, 0.0391], ["O", 0.3604, 0.6898, 0.8811], ["O", 0.0216, 0.0477, 0.8952], ["O", 0.6783, 0.4038, 0.4064], ["Ca", 0.8484, 0.5744, 0.5921], ["O", 0.2821, 0.4261, 0.5921], ["B", 0.8372, 0.7439, 0.119], ["Ca", 0.366, 0.3216, 0.9697], ["B", 0.5078, 0.0798, 0.3764], ["O", 0.1597, 0.1687, 0.7497], ["O", 0.127, 0.3461, 0.7635], ["B", 0.3744, 0.3761, 0.6053], ["B", 0.2356, 0.0949, 0.7461], ["O", 0.1517, 0.9195, 0.2955], ["O", 0.9117, 0.7367, 0.6766], ["O", 0.4078, 0.0638, 0.4249], ["O", 0.9277, 0.2921, 0.2463], ["O", 0.2844, 0.4123, 0.8418], ["B", 0.7147, 0.4109, 0.753], ["O", 0.5111, 0.0802, 0.7512], ["B", 0.2523, 0.9034, 0.7402], ["O", 0.2191, 0.4948, 0.226], ["O", 0.2034, 0.0721, 0.1965], ["B", 0.7212, 0.189, 0.2093], ["B", 0.5416, 0.1191, 0.1894], ["O", 0.4713, 0.7361, 0.1061], ["O", 0.5093, 0.1071, 0.0901], ["B", 0.6097, 0.4669, 0.3836], ["O", 0.0825, 0.6709, 0.7094], ["O", 0.2298, 0.3304, 0.4305], ["B", 0.8666, 0.1965, 0.6666], ["O", 0.3284, 0.7074, 0.6985], ["O", 0.7779, 0.1931, 0.6268], ["B", 0.9929, 0.0436, 0.4466], ["O", 0.5763, 0.621, 0.767], ["O", 0.616, 0.1938, 0.2129], ["O", 0.2748, 0.8398, 0.8228], ["B", 0.6982, 0.3697, 0.9316], ["B", 0.8339, 0.8007, 0.7193], ["O", 0.4758, 0.9635, 0.9728], ["O", 0.0627, 0.8474, 0.6604], ["B", 0.4458, 0.0296, 0.0442], ["B", 0.9004, 0.4611, 0.7953], ["O", 0.5326, 0.5278, 0.3639], ["O", 0.7143, 0.3054, 0.0149], ["O", 0.5842, 0.109, 0.4382], ["B", 0.4886, 0.5646, 0.2693], ["O", 0.6576, 0.1094, 0.864], ["Ca", 0.0023, 0.2401, 0.8821], ["O", 0.9952, 0.4124, 0.3717], ["B", 0.7635, 0.1038, 0.8729], ["B", 0.3166, 0.4818, 0.266], ["B", 0.9455, 0.732, 0.4198], ["O", 0.7034, 0.3372, 0.8309], ["O", 0.2319, 0.0596, 0.3791], ["O", 0.3835, 0.5643, 0.2603], ["O", 0.6637, 0.9844, 0.7257], ["Ca", 0.3768, 0.8257, 0.0008], ["O", 0.9061, 0.4217, 0.5387], ["O", 0.7757, 0.168, 0.1197], ["O", 0.3397, 0.21, 0.3382], ["B", 0.6256, 0.6306, 0.6809], ["B", 0.9289, 0.3759, 0.4516], ["O", 0.4622, 0.4152, 0.6546], ["B", 0.3228, 0.1133, 0.38], ["B", 0.2915, 0.769, 0.6143], ["O", 0.7735, 0.202, 0.3015], ["O", 0.9204, 0.3915, 0.8655], ["O", 0.8165, 0.1651, 0.942], ["B", 0.1647, 0.4171, 0.1771], ["O", 0.0888, 0.2394, 0.0277], ["B", 0.7685, 0.9723, 0.7406], ["O", 0.6703, 0.472, 0.9542], ["O", 0.5538, 0.5925, 0.1934], ["O", 0.9967, 0.9695, 0.0735], ["O", 0.3393, 0.1128, 0.7276], ["O", 0.1999, 0.9957, 0.7607], ["O", 0.7964, 0.4807, 0.7538], ["O", 0.0378, 0.0293, 0.5334], ["O", 0.4832, 0.4504, 0.9506], ["B", 0.1546, 0.2656, 0.6987], ["B", 0.5594, 0.364, 0.6414], ["B", 0.2712, 0.0914, 0.1175], ["O", 0.1702, 0.2698, 0.5958], ["B", 0.9975, 0.3703, 0.2747], ["O", 0.9511, 0.0517, 0.3584], ["O", 0.6439, 0.4218, 0.6764], ["O", 0.8341, 0.9076, 0.6862], ["O", 0.4215, 0.1907, 0.8787], ["O", 0.8771, 0.7844, 0.1986], ["O", 0.2654, 0.186, 0.0664], ["O", 0.2174, 0.3545, 0.1068], ["O", 0.1483, 0.5273, 0.7969], ["B", 0.1896, 0.4283, 0.8011], ["B", 0.7659, 0.2136, 0.0254], ["O", 0.8192, 0.0354, 0.8124], ["Ca", 0.0116, 0.0064, 0.7142], ["B", 0.1785, 0.2564, 0.0695], ["B", 0.5673, 0.5044, 0.9765], ["B", 0.4241, 0.1312, 0.7982], ["Ca", 0.985, 0.9146, 0.243]]}, "structure_after_r2scan": {"lattice_angstrom": [[12.333, 0.323, -0.256], [0.323, 12.874, -0.012], [-0.256, -0.012, 12.428]], "sites_fractional": [["O", 0.2068, 0.748, 0.4912], ["O", 0.3575, 0.0068, 0.0435], ["O", 0.8275, 0.6784, 0.4472], ["B", 0.3226, 0.3512, 0.6012], ["B", 0.0394, 0.7625, 0.7067], ["Ca", 0.6943, 0.1731, 0.4244], ["O", 0.4167, 0.2664, 0.5977], ["O", 0.2483, 0.8927, 0.599], ["B", 0.3269, 0.7627, 0.7616], ["O", 0.4506, 0.0804, 0.2427], ["B", 0.1645, 0.0237, 0.2612], ["Ca", 0.4735, 0.0958, 0.5777], ["O", 0.8558, 0.3547, 0.3929], ["B", 0.0881, 0.5899, 0.7946], ["Ca", 0.0875, 0.89, 0.472], ["O", 0.7633, 0.6943, 0.7301], ["B", 0.9975, 0.0317, 0.0015], ["Ca", 0.6585, 0.6841, 0.8694], ["O", 0.9884, 0.55, 0.7876], ["B", 0.3119, 0.3575, 0.402], ["B", 0.8391, 0.3289, 0.2887], ["B", 0.5836, 0.0075, 0.8612], ["O", 0.9324, 0.199, 0.7198], ["Ca", 0.4001, 0.5393, 0.8224], ["O", 0.0675, 0.4233, 0.1612], ["O", 0.9378, 0.8236, 0.3847], ["B", 0.5376, 0.6537, 0.0786], ["O", 0.6716, 0.5262, 0.5856], ["O", 0.5406, 0.5887, 0.9853], ["O", 0.6336, 0.1721, 0.6018], ["O", 0.3671, 0.4119, 0.3265], ["O", 0.7472, 0.7546, 0.0054], ["O", 0.3849, 0.7147, 0.842], ["O", 0.0248, 0.055, 0.9074], ["O", 0.5919, 0.3372, 0.4366], ["Ca", 0.8506, 0.5759, 0.5941], ["O", 0.3959, 0.4168, 0.6764], ["B", 0.7679, 0.8051, 0.0904], ["Ca", 0.3987, 0.293, 0.004], ["B", 0.4593, 0.0815, 0.3549], ["O", 0.1617, 0.1873, 0.762], ["O", 0.1338, 0.3589, 0.8089], ["B", 0.4719, 0.3391, 0.6552], ["B", 0.2226, 0.1008, 0.7363], ["O", 0.0951, 0.9617, 0.3028], ["O", 0.9362, 0.7312, 0.6708], ["O", 0.3615, 0.1037, 0.4067], ["O", 0.9036, 0.3559, 0.2086], ["O", 0.3029, 0.4024, 0.8931], ["B", 0.7861, 0.3653, 0.75], ["O", 0.5074, 0.0446, 0.7684], ["B", 0.2162, 0.9113, 0.7025], ["O", 0.236, 0.4979, 0.2065], ["O", 0.2181, 0.0021, 0.1658], ["B", 0.6977, 0.211, 0.1947], ["B", 0.5177, 0.1265, 0.1753], ["O", 0.5007, 0.7494, 0.0708], ["O", 0.5019, 0.1301, 0.0671], ["B", 0.5798, 0.4192, 0.3855], ["O", 0.1051, 0.6891, 0.7634], ["O", 0.3048, 0.3987, 0.5002], ["B", 0.8604, 0.2169, 0.6415], ["O", 0.3173, 0.7249, 0.6586], ["O", 0.8483, 0.171, 0.5439], ["B", 0.8987, 0.0811, 0.4883], ["O", 0.5647, 0.5732, 0.7486], ["O", 0.5965, 0.1867, 0.2243], ["O", 0.2738, 0.8596, 0.7875], ["B", 0.7434, 0.389, 0.9409], ["B", 0.8383, 0.7619, 0.7176], ["O", 0.5144, 0.9771, 0.9465], ["O", 0.0731, 0.857, 0.6876], ["B", 0.4457, 0.0587, 0.9925], ["B", 0.9305, 0.4666, 0.8199], ["O", 0.5767, 0.5028, 0.3283], ["O", 0.759, 0.3247, 0.0277], ["O", 0.549, 0.0666, 0.416], ["B", 0.5235, 0.5533, 0.2397], ["O", 0.6474, 0.0949, 0.8962], ["Ca", 0.0048, 0.2443, 0.8934], ["O", 0.0219, 0.425, 0.3449], ["B", 0.7541, 0.097, 0.8848], ["B", 0.3379, 0.4864, 0.2527], ["B", 0.8814, 0.7501, 0.4139], ["O", 0.7376, 0.3448, 0.8396], ["O", 0.1878, 0.1169, 0.313], ["O", 0.4144, 0.5511, 0.2191], ["O", 0.6529, 0.9186, 0.8214], ["Ca", 0.3912, 0.8433, 0.9717], ["O", 0.9527, 0.4554, 0.5216], ["O", 0.7468, 0.1638, 0.1104], ["O", 0.2692, 0.2668, 0.3692], ["B", 0.6163, 0.5499, 0.6645], ["B", 0.9462, 0.4148, 0.4265], ["O", 0.5791, 0.3361, 0.6847], ["B", 0.2718, 0.1623, 0.3615], ["B", 0.2584, 0.7805, 0.5759], ["O", 0.7471, 0.2728, 0.268], ["O", 0.932, 0.4135, 0.9092], ["O", 0.8167, 0.1689, 0.937], ["B", 0.1772, 0.4199, 0.1634], ["O", 0.0904, 0.2254, 0.0507], ["B", 0.7566, 0.9326, 0.7963], ["O", 0.6968, 0.487, 0.956], ["O", 0.5837, 0.604, 0.1725], ["O", 0.9645, 0.0073, 0.0909], ["O", 0.3328, 0.102, 0.7198], ["O", 0.1709, 0.0119, 0.7264], ["O", 0.8542, 0.4412, 0.7334], ["O", 0.9756, 0.0219, 0.541], ["O", 0.5274, 0.4046, 0.9835], ["B", 0.1799, 0.2897, 0.7364], ["B", 0.6508, 0.2614, 0.6468], ["B", 0.2809, 0.0589, 0.1041], ["O", 0.2305, 0.3161, 0.65], ["B", 0.9988, 0.4026, 0.2402], ["O", 0.8501, 0.0694, 0.3895], ["O", 0.7642, 0.2928, 0.6634], ["O", 0.8299, 0.867, 0.747], ["O", 0.3971, 0.1282, 0.9024], ["O", 0.791, 0.8563, 0.1733], ["O", 0.2753, 0.1656, 0.0955], ["O", 0.2341, 0.3372, 0.1172], ["O", 0.1809, 0.5364, 0.8347], ["B", 0.2061, 0.4316, 0.8504], ["B", 0.7743, 0.22, 0.0245], ["O", 0.8064, 0.0256, 0.8199], ["Ca", 0.9748, 0.0165, 0.7246], ["B", 0.1869, 0.2401, 0.089], ["B", 0.5868, 0.4862, 0.9805], ["B", 0.414, 0.0926, 0.8007], ["Ca", 0.9126, 0.9599, 0.2565]]}, "run_times": ["r²SCAN and HSE06 on the channel's crystal in our DFT code (8 atoms): 8 s on 16 vCPUs (Intel Xeon).", "melt, quench and vibrations of the glass with PET-MAD, 6 runs (132 atoms): 2,603 to 2,771 s each on 4 vCPUs (AMD EPYC).", "r²SCAN relaxation of the glass in our DFT code, 6 runs (132 atoms): 469 to 1,040 s each on 16 vCPUs (Intel Xeon).", "levels of the glass in our DFT code, once with HSE06 and twice with dielectric-dependent PBE0, 6 runs (132 atoms): 248 to 482 s each on 16 vCPUs (AMD EPYC, Intel Xeon).", "melt and quench of the insulator on the channel with PET-MAD, 10 runs (300 atoms): 703 to 1,943 s each on 16 vCPUs (AMD EPYC, Intel Xeon).", "r²SCAN relaxation of the stack in our DFT code, 10 runs (396 atoms): 259 to 639 s each on 16 vCPUs (AMD EPYC, Intel Xeon)."]}